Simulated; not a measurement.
{"formula": "CsRb2Al3F12", "space_group": "R-3m", "property": "effective masses", "method": {"name": "r²SCAN without spin–orbit coupling or phonons, as the bare bands' conductivity masses, averaged over each edge's carriers at 300 K", "program": "The DFT code and BoltzTraP2 26.3.1", "known_error": "We have no test on bands as narrow as its holes', whose masses depend strongly on the functional, and whose real carriers often hop as small polarons, while in our tests the electrons' masses of 12 semiconductors were 8% off HSE06's."}, "notes": ["A carrier's mass is the harmonic mean over directions.", "The distance to the next band is the least at one k-point, among the states within 0.1 eV of the edge.", "Coordinates of k are in the reciprocal axes of the conventional cell.", "The remaining notes are on the crystal's structure and ground state.", "The gap of a halide in r²SCAN is typically 25 to 35% too narrow, by our tests."], "caution": "Some of these results are doubtful; see the notes after them.", "values": {"electron_mass_mₑ": 0.53, "electron_masses_by_direction_mₑ": {"in the ab plane": 0.51, "along c": 0.6}, "electron_density_of_states_mass_mₑ": 0.53, "effective_density_of_conduction_states_at_300_K_per_cm3": 9.7e+18, "conduction_bottom_at": "Γ", "distance_to_the_next_conduction_band_eV": 2.05, "hole_mass_mₑ": 7.9, "hole_masses_by_direction_mₑ": {"in the ab plane": 7.0, "along c": 11}, "hole_density_of_states_mass_mₑ": 18, "effective_density_of_valence_states_at_300_K_per_cm3": 1.8e+21, "valence_top_at": "near k = (0.33, 0, 0.67)", "distance_to_the_next_valence_band_eV": 0.0}, "structure": {"cell": {"a": 7.066, "c": 18.936}, "sites": [["Cs", "3a", 0, 0, 0], ["Rb", "6c", 0, 0, 0.3766], ["Al", "9d", 0.5, 0, 0.5], ["F", "18h", 0.1252, 0.8748, 0.1509], ["F", "18h", 0.1361, 0.8639, 0.7434]], "relaxed_in": "r²SCAN", "starting_structure": "a calculated one from the Alexandria database"}, "ground_state": {"method": "r²SCAN", "program": "dft", "energy_above_hull_meV_per_atom": 42, "magnetic_order": "none"}, "notes_on_the_results": {"notes": ["With spin–orbit coupling the valence top is at Γ, so the holes' masses may differ from these."]}, "run_times": {"this_property": ["r²SCAN single point with band energies, 2 runs (18 atoms, 50 k-points): 10 s (bands at 1 k-point) and 17 s (bands at 32 k-points) on 4 vCPUs (Intel Xeon).", "r²SCAN single point with band energies, 4 runs (18 atoms, 50 k-points): from 11 s to 27 s (both of those: bands at 320 k-points) on 16 vCPUs, summing to 72 s.", "BoltzTraP2, band interpolation and Boltzmann transport (18 atoms, 9 bands, 450 irreducible k-points): 6 s on 4 vCPUs (AMD EPYC).", "Together these used 21 vCPU-minutes."]}}